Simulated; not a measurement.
{"formula": "ScGaO3", "space_group": "C2/c", "property": "thermal expansion", "method": {"name": "the quasi-harmonic approximation to first order (Grüneisen's relation), by finite displacements in r²SCAN", "program": "The DFT code for the forces and stresses, with our own scripts for the phonons and their sums", "known_error": "In our test of r²SCAN on 31 insulators without moments, mostly simple and all bonded in three dimensions, the mean coefficient near 300 K was typically 9% from the measured one, and nine in ten were within 20%, while the seven whose axes were compared, all uniaxial, were typically 1 × 10⁻⁶/K off along an axis and 4 at worst, which a crystal that expands more may exceed."}, "notes": ["The phonons are frozen waves at one special wavevector, in a supercell of 80 atoms, with the crystal pulled and pushed by up to 0.8%.", "The modes and the stiffness are kept as at 0 K, so above 300 K a real crystal's coefficient usually rises further than these do.", "The full quasi-harmonic approximation, which lets the crystal soften as it swells and here, as a simplification, takes each frequency as a straight line in the strain, tends to overshoot in insulators.", "The listed modes are at the volume of 0 K, and their Grüneisen parameters are for pressure from all sides. A single mode's is less sure than a group's, above all at a low frequency.", "Left out are defects, melting and other changes of phase, and any anharmonicity beyond the modes' shift with strain.", "A mean coefficient is over the directions, and at one temperature unless a range is named. The bulk moduli are Reuss's bound. Those at 0 and 300 K are the static lattice's at those temperatures' volumes, so they have only the softening that comes from swelling. The modes are grouped by frequency, and their Grüneisen parameters are weighted by heat capacity. Those, the thermal pressures and any compliances are at the volume of 0 K with zero-point motion, and the mean coefficient is the thermal pressure over three times the modulus there.", "Wavevectors q are in the reciprocal axes of the conventional cell.", "The remaining notes are on the crystal's structure and ground state.", "The gap in r²SCAN is typically 20 to 30% too narrow, by our tests."], "caution": "Some of these results are doubtful; see the notes after them.", "structure": {"cell": {"a": 9.752, "b": 9.09, "c": 5.386, "beta": 100.1}, "sites": [["Sc", "4e", 0, 0.0962, 0.25], ["Sc", "4e", 0, 0.7188, 0.25], ["Ga", "8f", 0.1953, 0.4077, 0.3], ["O", "8f", 0.1113, 0.0919, 0.6245], ["O", "8f", 0.1133, 0.2547, 0.1121], ["O", "8f", 0.138, 0.4244, 0.6116]], "relaxed_in": "r²SCAN", "starting_structure": "a calculated one from the Alexandria database"}, "values": {"mean_linear_expansion_at_300_K_1e-6_per_K": 4.4, "expansion_by_axis_at_300_K_1e-6_per_K": {"a": 4.5, "b": 5.3, "c": 3.4}, "principal_expansions_at_300_K_1e-6_per_K": [3.3, 4.5, 5.3], "mean_linear_expansion_by_temperature_1e-6_per_K": {"100 K": null, "200 K": 2.9, "300 K": 4.4, "400 K": 5.2, "500 K": 5.6, "700 K": 6.1, "1000 K": 6.3, "1300 K": 6.4}, "mean_linear_expansion_from_300_to_1000_K_1e-6_per_K": 5.8, "fully_quasi_harmonic_expansion_at_300_K_1e-6_per_K": 4.4, "mean_gruneisen_parameter_at_300_K": 0.81, "mean_frequency_by_third_of_the_modes_cm-1": {"lowest": 176, "middle": 356, "highest": 609}, "gruneisen_parameter_by_third_of_the_modes": {"lowest": 0.1, "middle": 1.2, "highest": 1.4}, "part_of_mean_expansion_by_third_of_the_modes_1e-6_per_K": {"lowest": 0.3, "middle": 2.3, "highest": 1.7}, "thermal_pressure_at_300_K_MPa_per_K": 2.1, "zero_point_swelling_percent_of_volume": 0.67, "volume_at_300_K_Å3_per_atom": 11.85, "density_at_300_K_g_per_cm3": 4.56, "static_bulk_modulus_GPa": 166, "bulk_modulus_at_0_K_GPa": 163, "bulk_modulus_at_300_K_GPa": 162, "heat_capacity_at_constant_pressure_at_300_K_J_per_K_mol_atoms": 18.7, "specific_heat_at_300_K_J_per_g_K": 0.575, "calculated_wavevectors": [{"at": "q = (1/2, 1/2, −1/4)", "modes_as_cm-1_and_gruneisen_parameter": [[88, -0.8], [103, 0.0], [110, -0.2], [113, 0.1], [134, -0.5], [143, -0.1], [150, -0.4], [167, 0.2], [172, -0.06], [180, 0.61], [185, 0.65], [190, 0.37], [201, 0.55], [203, 0.75], [204, 0.43], [220, 0.68], [229, -0.54], [236, 0.28], [243, 0.47], [254, 0.48], [258, 0.96], [273, 0.94], [299, 1.22], [304, 1.39], [312, 0.97], [317, 1.21], [324, 1.14], [339, 1.01], [349, 1.38], [360, 1.83], [372, 1.73], [375, 1.49], [380, 1.41], [384, 1.34], [389, 1.26], [394, 1.01], [409, 1.23], [418, 1.22], [425, 1.04], [439, 1.1], [446, 1.28], [467, 1.65], [489, 1.51], [518, 1.36], [539, 1.54], [551, 1.48], [578, 1.47], [590, 1.7], [600, 1.49], [605, 1.38], [607, 1.29], [616, 1.53], [642, 1.28], [657, 1.4], [666, 1.26], [695, 1.13], [706, 1.16], [721, 1.1], [731, 1.11], [751, 1.09]]}]}, "ground_state": {"method": "r²SCAN", "program": "dft", "energy_above_hull_meV_per_atom": 7, "magnetic_order": "none"}, "notes_on_the_results": {"notes": ["As a check, another set that samples the zone more coarsely (one special wavevector, in a supercell of 80 atoms) gives a mean coefficient of 4.4 × 10⁻⁶/K and a mean Grüneisen parameter of 0.83, both at 300 K. In one direction the two sets' coefficients differ by up to 0.5 × 10⁻⁶/K. Both sets were chosen by the learned potentials PET-OMAD and PET-MAD, which give 6.8 and 4.3 × 10⁻⁶/K for the mean coefficient at 300 K, on structures that the potentials relaxed and DFT didn't.", "At 100 K these wavevectors give a mean coefficient of 0.7 × 10⁻⁶/K, which may be far off and isn't counted as a result, since they stand poorly for the lowest modes.", "In the coarser set of wavevectors, the Grüneisen parameters of the groups of modes differ by up to 0.08, and their mean frequencies by up to 2%.", "Modes with a negative Grüneisen parameter cancel 6% of what the rest adds to the mean coefficient. In the coarser set that share is 6%.", "In so low a symmetry the expansion's principal directions needn't be the cell's axes. That of the lowest coefficient lies at 81° to a, 90° to b and 20° to c, and that of the highest at 90° to a, 0° to b and 90° to c. At the rate that holds at 300 K, β changes by +0.03° for each 1000 K.", "In DFT the crystal has no imaginary mode at the wavevectors that were calculated for these numbers, near the volume that zero-point motion gives it. It is stable throughout the zone in the learned potentials PET-OMAD, PET-MAD and PET-OMat, on structures that the potentials relaxed and DFT didn't.", "A separate calculation of its harmonic spectrum, by frozen waves, found no imaginary mode at its own wavevectors.", "The remaining notes are on the crystal's structure and ground state.", "The crystal lies 7 meV per atom above another structure of this formula, one from the Materials Project in space group P6_3cm."]}, "run_times": {"this_property": ["The learned potential PET-OMAD, relaxation, and quasi-harmonic phonons in supercells (20-atom unit cell): 3.0 min on 16 vCPUs (AMD EPYC).", "The learned potential PET-MAD, relaxation, and quasi-harmonic phonons in supercells (20-atom unit cell): 3.7 min on 16 vCPUs (AMD EPYC).", "The learned potential PET-OMat, relaxation, and quasi-harmonic phonons in supercells (20-atom unit cell): 2.5 min on 16 vCPUs (AMD EPYC).", "r²SCAN single point, 60 runs (20 atoms, 108 k-points): 9 to 14 s each on 4 vCPUs (AMD EPYC), summing to 11 min.", "r²SCAN single point, 360 runs (80 atoms, 12 k-points): 15 to 90 s each on 16 vCPUs, summing to 3.7 h.", "Together these used 63 vCPU-hours."]}}